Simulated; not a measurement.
{"formula": "CaC2", "space_group": "I4/mmm", "property": "relaxed structure and ground state", "method": {"name": "PBE0", "program": "dft", "in_general": "The crystal is relaxed with density functional theory in a plane-wave PAW code, using PBE0, a hybrid functional with a quarter of exact exchange, with spin. DFT starts from a learned potential's guess (PET-MAD or PET-OMat) where that lies near the starting structure, and from the starting structure too where the guess goes far. A few collinear magnetic orders are tried wherever a moment survives, and the relaxation keeps the starting symmetry unless such an order lowers it. All this is at 0 K, for perfectly ordered crystals, without zero-point energy, spin–orbit coupling, a Hubbard U or long-range dispersion forces. Here r²SCAN relaxes each crystal first and searches its magnetic orders. PBE0 then relaxes it again on a coarser k-mesh, and its energy is corrected to the usual mesh by the change that r²SCAN shows between the two. In HSE06, where we tested it, that leaves an error of about 2 meV per atom in an insulator, and up to 20 in a metal. Where both functionals give a crystal no moments and a gap of over 0.15 eV, and r²SCAN shows that the coarser mesh displaces its structure, that is corrected in the same way.", "caveats": ["Here k is in the reciprocal axes of the conventional cell. PBE0 is meant for wide gaps. In our tests, those that it put under 5 eV were 0.5 eV too wide on average, though ZnO's and AgCl's were a little too narrow."]}, "values": {"volume_Å3_per_atom": 16.0, "density_g_per_cm3": 2.22, "formation_energy_eV_per_atom": -0.033, "band_gap_eV": 3.4, "least_direct_gap_eV": 4.54, "magnetic_order": "none"}, "structure": {"cell": {"a": 3.878, "c": 6.384}, "sites": [["Ca", "2a", 0, 0, 0], ["C", "4e", 0, 0, 0.4022]], "relaxed_in": "PBE0", "starting_structure": "a calculated one from the Materials Project", "before_relaxation": {"space_group": "I4/mmm", "cell": {"a": 3.869, "c": 6.404}, "sites": [["Ca", "2a", 0, 0, 0], ["C", "4e", 0, 0, 0.4021]]}}, "notes_on_the_results": {"notes": ["Relaxed CaC₂: space group I4/mmm, 3 atoms in the primitive cell, 16.00 Å³ per atom, 2.22 g/cm³", "Neighbours: Ca has 10 C (2 at 2.57 and 8 at 2.81 Å). C has 1 C at 1.25 Å and 5 Ca (1 at 2.57 and 4 at 2.81 Å). The shortest Ca–Ca distance is 3.88 Å.", "Formation energy: −0.033 eV per atom, from fcc Ca (space group Fm-3m) and graphite (space group P6_3/mmc).", "Magnetism: no moments.", "r²SCAN had relaxed the crystal to 15.93 Å³ per atom.", "Band gap (PBE0): 3.40 eV, indirect, from the zone-boundary point k = (0, 0, 1) to the zone-boundary point k = (0.5, 0.5, 0). The least direct gap is 4.54 eV, at the zone-boundary point k = (0.5, 0.5, 0). On this structure r²SCAN's gap is 1.70 eV, and its least direct gap is 2.75 eV. Here k is in the reciprocal axes of the conventional cell. PBE0 is meant for wide gaps. In our tests, those that it put under 5 eV were 0.5 eV too wide on average, though ZnO's and AgCl's were a little too narrow."]}, "run_times": {"this_calculation": ["r²SCAN single point, 4 runs (3 atoms): from 3 s to 6 s (both of those: 800 k-points) on 4 vCPUs, summing to 18 s.", "r²SCAN relaxation (3 atoms, 200 k-points, 6 steps): 5 s on 4 vCPUs (AMD EPYC).", "PBE0 relaxation (3 atoms, 5×5×5 k-mesh, 5 steps): 6 s on 16 vCPUs (AMD EPYC).", "r²SCAN single point with band energies, 2 runs (3 atoms, 200 k-points): 3 s (bands at 105 k-points) and 3 s (bands at 14 k-points) on 4 vCPUs (Intel Xeon).", "PBE0 single point with band energies (3 atoms, 6×6×6 k-mesh, bands at 3 k-points): 6 s on 16 vCPUs (Intel Xeon).", "Together these used 5.1 vCPU-minutes."]}}